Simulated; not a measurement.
{"material": "Na(110) on RuB₂(110) (ruthenium diboride structure)", "family": "metal films on borides", "design": {"metal": "Na(110)", "substrate": "RuB2(110)"}, "interface": "Na(110) on RuB₂(110) (ruthenium diboride structure)", "metal_structure": "bcc", "model": "A clean film on a clean face, at 0 K. It is strained to a common cell with at least six of its atoms to a layer, and never to a smaller one or a multiple of that, even where the two lattices match, so it usually meets the face at many different sites. The work of adhesion is the work to part them, or twice the metal's surface energy if that is less. The contact angle follows from it by the Young–Dupré equation.", "method": "r²SCAN+rVV10 with PAW at 450 eV, in the DFT code. The learned potential PET-MAD searched for the face's reconstruction and the film's placing, and DFT relaxed the lowest that it found, with the ceramic's lower half held and the film's outer layers rigid. There is no dipole correction. Each material's crystal and surface energy, and an insulator's band edges, were calculated once beforehand, and aren't among this design's timed runs.", "check_against_measurements": {"summary": "The work of adhesion was compared with published wetting, mostly read at second hand (Samsonov 1973, Passerone 2006 and 2007, and others). Nearly all is of liquid drops, whose works were divided by 0.78, the median ratio of the liquids' measured tensions to the calculated surface energies. On 18 pairs, changes were 1.21 J/m² off, against 1.36 for predicting none. All 18 were calculated to wet fully, though 13 were measured at over 90°, perhaps on oxidised faces. Each value is then twice the metal's surface energy, whatever the substrate. With one disputed pair, Cu on TiB₂, the method is no better than predicting no change. The height is unchecked. Those pairs are all on TiB₂, ZrB₂ and HfB₂, so the other borides are unchecked, as are films of Sb, Bi and compounds.", "properties": {"work of adhesion": {"bar": "missed, with an error in a change of 1.21 J/m² where at most 0.45 was allowed, and 55% of signs right where 80% were needed", "least_change_taken_as_resolved": "1.3 J/m²"}}}, "caution": "Some of these results are doubtful; see the notes after them.", "work_of_adhesion_J_per_m2": 0.53, "work_to_part_J_per_m2": 1.81, "work_to_part_before_sides_relax_J_per_m2": 1.93, "work_to_part_by_PET_MAD_J_per_m2": 1.53, "given_back_as_sides_relax_J_per_m2": {"film": 0.09, "ceramic": 0.03}, "contact_angle_degrees": 0, "metal_surface_energy_J_per_m2": 0.26, "ceramic_surface_energy_mean_of_both_faces_J_per_m2": 2.53, "first_layer_above_highest_ceramic_atom_angstrom": 2.05, "first_layer_to_nearest_ceramic_atom": {"Na–B": {"least_angstrom": 2.67, "mean_angstrom": 2.74, "film_atoms": 7, "film_atoms_near_the_least": 7, "near_means_within_angstrom": 0.35}, "Na–Ru": {"least_angstrom": 2.95, "mean_angstrom": 3.05, "film_atoms": 7, "film_atoms_near_the_least": 7, "near_means_within_angstrom": 0.35}}, "in_the_top_angstrom_of_a_cell_of_the_bare_face": "4 B and 2 Ru", "area_angstrom2": 87.9, "film_principal_strains": [0.0663, -0.0599], "angle_as_laid_between_film_shortest_in_plane_bond_and_face_shortest_repeat_degrees": 12.7, "k_mesh": [3, 3, 1], "crystals": ["RuB₂ is indexed in Pmmn, with a = 2.862 Å, b = 4.634 Å, c = 4.035 Å, as DFT relaxed it. It started from the Crystallography Open Database's entry 1510818, which PET-MAD relaxed first."], "structure_relaxed_by_PET_MAD": {"cell_angstrom": [[-5.447, 8.07, 0.0], [-5.447, -8.07, 0.0], [0.0, 0.0, 30.412]], "elements": ["B", "B", "B", "B", "B", "B", "B", "B", "Ru", "Ru", "Ru", "Ru", "Ru", "Ru", "Ru", "Ru", "B", "B", "B", "B", "B", "B", "B", "B", "B", "B", "B", "B", "B", "B", "B", "B", "Ru", "Ru", "Ru", "Ru", "Ru", "Ru", "Ru", "Ru", "B", "B", "B", "B", "B", "B", "B", "B", "B", "B", "B", "B", "B", "B", "B", "B", "Ru", "Ru", "Ru", "Ru", "Ru", "Ru", "Ru", "Ru", "B", "B", "B", "B", "B", "B", "B", "B", "B", "B", "B", "B", "B", "B", "B", "B", "Ru", "Ru", "Ru", "Ru", "Ru", "Ru", "Ru", "Ru", "B", "B", "B", "B", "B", "B", "B", "B", "Na", "Na", "Na", "Na", "Na", "Na", "Na", "Na", "Na", "Na", "Na", "Na", "Na", "Na", "Na", "Na", "Na", "Na", "Na", "Na", "Na", "Na", "Na", "Na", "Na", "Na", "Na", "Na"], "positions_angstrom": [[-7.119, -2.593, 5.5], [-1.672, 1.442, 5.5], [-7.119, 1.442, 5.5], [-7.119, 5.476, 5.5], [-9.843, -1.441, 5.5], [-4.396, 2.594, 5.5], [-4.396, -5.475, 5.5], [-4.396, -1.441, 5.5], [-7.941, -0.614, 5.904], [-2.494, 3.421, 5.904], [-7.941, 3.421, 5.904], [-2.494, -0.614, 5.904], [-5.218, 4.649, 5.906], [-5.218, 0.614, 5.906], [-5.218, -7.455, 5.906], [-5.218, -3.42, 5.906], [-5.989, -1.441, 6.182], [-5.989, -5.476, 6.182], [-5.989, 2.594, 6.182], [-5.989, 6.629, 6.182], [-8.714, -2.593, 6.18], [-3.267, 1.442, 6.18], [-8.714, 1.442, 6.18], [-3.267, -2.593, 6.18], [-5.612, -2.57, 7.791], [-5.612, -6.604, 7.791], [-5.612, 1.465, 7.791], [-5.612, 5.5, 7.791], [-8.335, -1.465, 7.791], [-2.888, 2.57, 7.791], [-8.335, 2.57, 7.791], [-2.888, -1.465, 7.791], [-6.379, -0.609, 8.297], [-6.379, -4.644, 8.297], [-6.379, 3.426, 8.297], [-0.932, -0.609, 8.297], [-3.655, 4.644, 8.296], [-3.655, 0.609, 8.296], [-9.101, 0.609, 8.296], [-3.655, -3.425, 8.296], [-9.877, -1.463, 8.753], [-4.43, 2.572, 8.753], [-4.43, -5.498, 8.753], [-4.43, -1.463, 8.753], [-7.154, -2.572, 8.753], [-1.707, 1.463, 8.753], [-7.154, 1.463, 8.753], [-7.154, 5.498, 8.753], [-4.095, 5.501, 10.233], [-4.097, 1.464, 10.23], [-9.544, 1.464, 10.236], [-4.097, -2.573, 10.235], [-6.817, -1.464, 10.236], [-6.818, -5.498, 10.234], [-6.821, 2.571, 10.232], [-1.372, -1.463, 10.233], [-10.316, -0.611, 10.688], [-4.873, 3.422, 10.68], [-4.87, -4.648, 10.693], [-4.868, -0.616, 10.69], [-7.594, -3.422, 10.688], [-2.151, 0.612, 10.685], [-7.599, 0.611, 10.684], [-7.597, 4.646, 10.685], [-8.367, -1.466, 11.192], [-2.923, 2.569, 11.186], [-8.369, 2.565, 11.194], [-2.921, -1.469, 11.192], [-5.645, -2.57, 11.2], [-5.648, -6.602, 11.196], [-5.647, 1.466, 11.185], [-5.645, 5.502, 11.189], [-7.994, -2.597, 12.775], [-2.555, 1.438, 12.774], [-7.994, 1.432, 12.778], [-2.544, -2.604, 12.771], [-5.271, 6.636, 12.763], [-5.275, 2.591, 12.769], [-5.274, -5.479, 12.775], [-5.267, -1.451, 12.774], [-8.77, -0.627, 13.144], [-3.335, 3.408, 13.119], [-3.322, -4.67, 13.148], [-3.319, -0.634, 13.145], [-6.056, -3.414, 13.151], [-0.618, 0.626, 13.136], [-6.049, 0.61, 13.118], [-6.037, 4.655, 13.118], [-6.872, -1.426, 13.503], [-6.885, -5.455, 13.493], [-6.865, 2.612, 13.483], [-1.426, -1.432, 13.48], [-4.157, 5.46, 13.471], [-4.168, 1.419, 13.455], [-9.598, 1.412, 13.501], [-4.14, -2.631, 13.492], [-7.561, 4.81, 15.662], [-10.502, 6.826, 15.657], [-10.582, 2.967, 15.668], [-10.688, -0.851, 15.652], [-7.616, 1.087, 15.673], [-13.489, 5.075, 15.652], [-8.229, 9.401, 15.67], [-4.778, 4.626, 18.784], [-7.863, 6.967, 18.84], [-8.656, 3.482, 18.96], [-9.369, 0.01, 18.947], [-10.961, 9.243, 18.858], [-11.767, 5.775, 18.974], [-12.486, 2.338, 18.992], [-6.677, 3.913, 21.936], [-9.789, 6.219, 21.936], [-10.567, 2.76, 21.936], [-11.345, -0.698, 21.936], [-7.455, 0.455, 21.936], [-13.68, 5.066, 21.936], [-9.011, 9.677, 21.936], [-4.731, 4.489, 24.912], [-7.844, 6.795, 24.912], [-8.622, 3.337, 24.912], [-9.4, -0.122, 24.912], [-10.956, 9.101, 24.912], [-11.734, 5.642, 24.912], [-12.513, 2.184, 24.912]]}, "structure_relaxed_by_DFT": {"cell_angstrom": [[-5.447, 8.07, 0.0], [-5.447, -8.07, 0.0], [0.0, 0.0, 30.412]], "elements": ["B", "B", "B", "B", "B", "B", "B", "B", "Ru", "Ru", "Ru", "Ru", "Ru", "Ru", "Ru", "Ru", "B", "B", "B", "B", "B", "B", "B", "B", "B", "B", "B", "B", "B", "B", "B", "B", "Ru", "Ru", "Ru", "Ru", "Ru", "Ru", "Ru", "Ru", "B", "B", "B", "B", "B", "B", "B", "B", "B", "B", "B", "B", "B", "B", "B", "B", "Ru", "Ru", "Ru", "Ru", "Ru", "Ru", "Ru", "Ru", "B", "B", "B", "B", "B", "B", "B", "B", "B", "B", "B", "B", "B", "B", "B", "B", "Ru", "Ru", "Ru", "Ru", "Ru", "Ru", "Ru", "Ru", "B", "B", "B", "B", "B", "B", "B", "B", "Na", "Na", "Na", "Na", "Na", "Na", "Na", "Na", "Na", "Na", "Na", "Na", "Na", "Na", "Na", "Na", "Na", "Na", "Na", "Na", "Na", "Na", "Na", "Na", "Na", "Na", "Na", "Na"], "positions_angstrom": [[-7.119, -2.593, 5.5], [-1.672, 1.442, 5.5], [-7.119, 1.442, 5.5], [-7.119, 5.476, 5.5], [-9.843, -1.441, 5.5], [-4.396, 2.594, 5.5], [-4.396, -5.475, 5.5], [-4.396, -1.441, 5.5], [-7.941, -0.614, 5.904], [-2.494, 3.421, 5.904], [-7.941, 3.421, 5.904], [-2.494, -0.614, 5.904], [-5.218, 4.649, 5.906], [-5.218, 0.614, 5.906], [-5.218, -7.455, 5.906], [-5.218, -3.42, 5.906], [-5.989, -1.441, 6.182], [-5.989, -5.476, 6.182], [-5.989, 2.594, 6.182], [-5.989, 6.629, 6.182], [-8.714, -2.593, 6.18], [-3.267, 1.442, 6.18], [-8.714, 1.442, 6.18], [-3.267, -2.593, 6.18], [-5.612, -2.57, 7.791], [-5.612, -6.604, 7.791], [-5.612, 1.465, 7.791], [-5.612, 5.5, 7.791], [-8.335, -1.465, 7.791], [-2.888, 2.57, 7.791], [-8.335, 2.57, 7.791], [-2.888, -1.465, 7.791], [-6.379, -0.609, 8.297], [-6.379, -4.644, 8.297], [-6.379, 3.426, 8.297], [-0.932, -0.609, 8.297], [-3.655, 4.644, 8.296], [-3.655, 0.609, 8.296], [-9.101, 0.609, 8.296], [-3.655, -3.425, 8.296], [-9.877, -1.463, 8.753], [-4.43, 2.572, 8.753], [-4.43, -5.498, 8.753], [-4.43, -1.463, 8.753], [-7.154, -2.572, 8.753], [-1.707, 1.463, 8.753], [-7.154, 1.463, 8.753], [-7.154, 5.498, 8.753], [-4.088, 5.505, 10.232], [-4.088, 1.47, 10.232], [-9.536, 1.47, 10.235], [-4.089, -2.567, 10.235], [-6.81, -1.469, 10.235], [-6.812, -5.504, 10.235], [-6.814, 2.565, 10.234], [-1.368, -1.468, 10.233], [-10.319, -0.601, 10.69], [-4.872, 3.432, 10.682], [-4.87, -4.639, 10.698], [-4.869, -0.605, 10.691], [-7.591, -3.43, 10.688], [-2.148, 0.605, 10.694], [-7.597, 0.604, 10.688], [-7.597, 4.639, 10.694], [-8.36, -1.469, 11.189], [-2.915, 2.57, 11.193], [-8.361, 2.563, 11.195], [-2.914, -1.469, 11.195], [-5.637, -2.566, 11.199], [-5.638, -6.599, 11.198], [-5.638, 1.469, 11.185], [-5.639, 5.504, 11.185], [-8.002, -2.588, 12.755], [-2.558, 1.45, 12.768], [-8.003, 1.439, 12.769], [-2.553, -2.593, 12.775], [-5.282, 6.636, 12.753], [-5.284, 2.589, 12.771], [-5.28, -5.482, 12.777], [-5.28, -1.455, 12.771], [-8.766, -0.623, 13.101], [-3.333, 3.411, 13.09], [-3.312, -4.667, 13.115], [-3.324, -0.624, 13.107], [-6.05, -3.411, 13.116], [-0.606, 0.628, 13.109], [-6.043, 0.611, 13.087], [-6.023, 4.657, 13.084], [-6.869, -1.452, 13.551], [-6.87, -5.477, 13.548], [-6.854, 2.583, 13.528], [-1.415, -1.454, 13.535], [-4.147, 5.494, 13.517], [-4.159, 1.446, 13.514], [-9.585, 1.446, 13.553], [-4.13, -2.599, 13.543], [-7.532, 4.765, 15.611], [-10.504, 6.958, 15.604], [-10.528, 3.087, 15.616], [-10.562, -0.866, 15.581], [-7.684, 1.008, 15.603], [-13.442, 4.887, 15.602], [-7.97, 9.195, 15.598], [-4.784, 4.656, 18.75], [-7.856, 6.958, 18.8], [-8.658, 3.482, 18.92], [-9.389, 0.042, 18.9], [-10.926, 9.273, 18.783], [-11.759, 5.81, 18.882], [-12.488, 2.365, 18.922], [-6.661, 3.911, 21.9], [-9.773, 6.216, 21.9], [-10.552, 2.758, 21.9], [-11.33, -0.701, 21.9], [-7.439, 0.452, 21.9], [-13.664, 5.063, 21.9], [-8.995, 9.675, 21.9], [-4.716, 4.487, 24.876], [-7.828, 6.793, 24.876], [-8.606, 3.334, 24.876], [-9.384, -0.124, 24.876], [-10.941, 9.098, 24.876], [-11.719, 5.64, 24.876], [-12.497, 2.181, 24.876]]}, "work_of_adhesion_is_capped": "The calculated work to part is larger than the metal's own work of cohesion, so the work of adhesion is the latter. The work to part is the interface's, and a margin of under about 0.1 J/m² doesn't settle which would break first.", "notes_on_the_results": {"warnings": ["The first layer's atoms have moved sideways against one another by 0.8 Å in rms, so that layer has turned or rearranged under the rest of the film, and the results are for that structure. In PET-MAD this placing takes 1.53 J/m² to part, against a median of 1.53 for all 16."]}, "run_times": ["search of a film's placings with PET-MAD (124 atoms): 138 s on 16 vCPUs (AMD EPYC).", "r²SCAN+rVV10 relaxation of a slab, 5 runs (28 to 124 atoms): 25 to 302 s each on 16 vCPUs (AMD EPYC, Intel Xeon)."]}